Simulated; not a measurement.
{"formula": "CuInS2", "space_group": "I-42d", "property": "point defect", "of": {"defect": "S vacancy"}, "method": {"name": "DD-RSH-CAM supercell at one k-point, with the atoms held where r²SCAN left them after a search in PBEsol, and corrected for its size", "program": "VASP 6.6.1, with our DFT code for the band gap and the permittivities, and pydefect 0.10.1 for the correction", "known_error": "Seven anion vacancies' levels were 0.2 eV from measured ones on average."}, "notes": ["Those differ slightly, which adds to the error of any difference between the runs, and can by itself fail a check.", "The remaining notes are on the crystal's structure and ground state.", "r²SCAN puts Cu's and Ag's filled d levels too high, so such a compound's gap is typically 0.6 to 1.1 eV too narrow, and can close."], "caution": "Some of these results are doubtful; see the notes after them.", "values": {"host_band_gap_eV": 1.63, "stable_charges": [0], "transition_levels": []}, "structure": {"cell": {"a": 5.522, "c": 11.131}, "sites": [["Cu", "4a", 0, 0, 0], ["In", "4b", 0, 0, 0.5], ["S", "8d", 0.2217, 0.25, 0.125]], "relaxed_in": "r²SCAN", "starting_structure": "a measured one from the Crystallography Open Database"}, "ground_state": {"method": "r²SCAN", "program": "our DFT code", "energy_above_hull_meV_per_atom": 0, "magnetic_order": "none"}, "notes_on_the_results": {"notes": ["Charges from +2 to −2 were calculated, in a supercell of 48 atoms whose images lie 10.4 Å apart. There, at one mean-value k-point, away from Γ, VASP relaxed twelve defect structures with PBEsol, and then, with r²SCAN, the best at each charge that the defect held. A relaxation stops, often at its first step in the second functional, once it is predicted to gain under 4 meV more in the first or 8 meV in the second, and that gain is counted. One that runs out of steps may have up to 50 meV left. The size correction (after Kumagai and Oba) uses a static permittivity of 11.0 to 11.5 by axis, from our DFT code's perturbation theory with r²SCAN. That functional gives this crystal a direct gap of only 0.36 eV, so the permittivity is a rough one, from a coarse k-mesh that avoids the points of high symmetry.", "VASP then ran DD-RSH-CAM on three of the defect's structures and on the perfect cell, with the atoms held. Those are the states that were stable in r²SCAN or might become so, and the hybrid hasn't tested any other charge. The valence-band top is the perfect cell's highest level, moved by r²SCAN's step from its k-point to the true top, and the gap of 1.6 eV is DD-RSH-CAM's by our DFT code. DD-RSH-CAM's share of exact exchange falls from 100% at short range to 11% at long range, which is the inverse of the crystal's electronic permittivity, and is half way between at 0.4 Å. In our tests DD-RSH-CAM gives Cu₂O its measured gap, but makes those of CuCl, CuBr and CuI 0.5 to 0.8 eV too wide.", "The defect is neutral at every Fermi level, with no level found in the gap. No positive state was found to be stable in the gap. No negative state was found to be stable in the gap.", "Counting from the valence-band top, the study from r²SCAN's energies, in HSE06's gap of 1.2 eV, has no level in the gap.", "At a charge of 0, its 2 nearest Cu (at first 2.31 Å away) move about 0.55 Å outwards, and its 2 nearest In (at first 2.49 Å away) move about 0.45 Å inwards."]}, "run_times": {"this_property": ["Our DFT code, r²SCAN DFPT permittivity and Born charges with their ground state (8 atoms, 245 k-points, further k-points of its own for the field's response): 40 s on 16 vCPUs (AMD EPYC).", "Our DFT code, RPA@r²SCAN dielectric matrix at one q-point with its ground state (8 atoms, 4 k-points, 708 empty bands, 150 eV screening cutoff): 10 s on 16 vCPUs (AMD EPYC).", "Our DFT code, DD-RSH-CAM single point (8 atoms, 5×5×5 k-mesh): 59 s on 16 vCPUs (AMD EPYC).", "Our DFT code, r²SCAN single point (8 atoms, 75 k-points): 6 s on 4 vCPUs (AMD EPYC).", "Our DFT code, HSE06 single point (8 atoms, 5×5×5 k-mesh): 32 s on 16 vCPUs (AMD EPYC).", "Our DFT code, r²SCAN single point with band energies (8 atoms, 147 k-points, bands at 4 k-points): 9 s on 4 vCPUs (AMD EPYC).", "Our DFT code, r²SCAN DFPT permittivity and Born charges with their ground state (8 atoms, 75 k-points): 8.7 min on 4 vCPUs (AMD EPYC).", "Our DFT code, r²SCAN DFPT Γ-point phonons with their ground state (8 atoms, 75 k-points): 4.8 min on 16 vCPUs (AMD EPYC).", "pydefect, finite-size charge corrections, 13 runs: 2 to 3 s each on 4 vCPUs, summing to 32 s.", "Its runs, timed or not, include those on the perfect crystal, and the semilocal search for the defect's structures."]}}